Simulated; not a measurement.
{"defect": "interstitial H", "place": "2.0 Å into the amorphous SiO₂ from interface 1, Si(111) under SiO₂", "stack": "SiO₂ on Si(111)", "series": ["interstitial H in a stack of SiO₂ on Si(111), by its depth at interface 1, Si(111) under SiO₂"], "model": "The clean cell has 273 atoms and is 11.5 × 13.3 Å in the plane. It repeats 18 Å of Si and 12 Å of amorphous SiO₂, with no vacuum. In the plane the Si has r²SCAN's lattice constant (a = 5.444 Å). The film is one small, fully bonded network of about 2.3 g/cm³, which stands in for the glass. The channel's atoms with one, two and three bonds to O number 10, 1 and 0 at interface 1, and 10, 0 and 0 at interface 2. The cell is one of 48 networks that were annealed by switching bonds under a model of springs, with six H atoms on chosen sorts of site. The learned potential PET-MAD relaxed the lowest, and r²SCAN chose among eight for a low energy, a clean gap, a small field in the channel and a usual density. The cell was aged until 47 anneals and pushes with PET-MAD proposed nothing that r²SCAN put 0.01 eV lower. r²SCAN then relaxed its atoms and its period. A real interface has many local structures, and this is only one.", "method": "Plane-wave PAW DFT in our DFT code, with waves that fade out about a cutoff of 510 eV and end at 561, the one k-point (¼, ¼, ¼) and 0.01 eV of Gaussian smearing. The meta-GGA r²SCAN and the screened hybrid HSE06 each relaxed all the atoms, at a fixed lattice. The learned potential PET-MAD, which knows no charge, relaxed 74 starts near this site and proposed 30 forms. Rough neutral single points, and then the relaxed states' orbitals, suggested which charges could be stable with the Fermi level between about -1.6 and 2.7 eV on HSE06's scale below. No charge past ±4 was tried, nor past ±2 in a cell that differs from the clean one only by an O atom or an added H. r²SCAN relaxed the likeliest forms, and some that were built by rule, with the charge +1, 0 or −1. In each charge that it held, it also relaxed any new form among the lowest two that another learned potential found from those forms and 32 or more distortions. That search had two rounds, whose starts and forms are counted together, repeats included. The second had more and other distortions, and handed up to twice as many forms to r²SCAN. HSE06 relaxed the lowest of them and further starts, with the charge +1, 0 or −1. Each charge's lowest state was then solved again, in every functional, with a free spin and a search for lower electronic states. A charge counts only if it stays at the defect. Its periodic images are removed by this study's own solution of Komsa and Pasquarello's model, with a Gaussian charge and a fitted dipole between layers of calculated permittivity, lined up at the far atoms. As a check, HSE06 relaxed each state again in a cell of twice the area, without that search. A layer's band edges are calculated apart, in the same functional on a k-mesh, and lined up by the potential at its inner atoms. They are the bulk material's, and lack a thin layer's confinement, though a monolayer's are those of the lone sheet. A crystal's have r²SCAN's shift from spin–orbit coupling, which nothing else has, and a glass's lie in the tails of its bands. No energy has vibrations or temperature.", "known_errors": "Against 10 measured levels of dangling bonds at Si and SiC under SiO₂, HSE06 was 0.58 eV off on average (28% of the gap). That failed our check, as it did no better between like cases than predicting no change. On Si its +1/0 levels were on average 0.31 eV too low (28%), and its 0/−1 levels 0.13 eV too high (12%). On SiC those of a C adatom over a second-layer C, which may not be the measured centre, were 2.01 eV too high (62%). Against 46 measured levels of main-group defects in bulk crystals, placed in the middle of such stacks' channels, HSE06 gave a value for 43, and was 0.13 eV off on average (7% of the gap). That missed our marks, but beat predicting no change between like cases. Against 24 measured levels of transition metals placed likewise, HSE06 was 0.18 eV off on average (13% of the gap). That passed our check. Against 9 measured levels in insulators, which are less surely assigned, HSE06 gave a value for 7, and was 0.54 eV off on average (8% of the insulator's calculated gap), mostly too low. That missed our marks, but beat predicting no change between like cases. Against 36 measured valence offsets at insulators, HSE06 was 0.73 eV off on average (36% of their size), mostly too low. That missed our marks, but beat predicting no change between like cases. HSE06's isotropic hyperfine couplings were a median of 22% from 9 measured ones. That missed our marks, but beat predicting no change between like cases. This stack's HSE06 barrier for holes from Si into amorphous SiO₂, as a mean over its interfaces, is 0.90 eV (20%) under the median of 4 laboratories' measurements. This stack's HSE06 barrier for electrons from the valence edge of Si into amorphous SiO₂, as a mean over its interfaces, is 0.34 eV (8%) under the median of 2 laboratories' measurements. A 4×4 k-mesh moved r²SCAN's formation energies of seven defects by up to 0.03 eV (about 1%) in a stack on Si that is 12 Å wide, and a Si vacancy's by 0.18 eV (about 5%) in one of 11 Å. The search for forms had one round unless the method says two, and it can miss a lower one, above all in a glass. After one round, a harder search put some charge over 0.1 eV lower in r²SCAN in 18 of 70 random defects, by 0.55 eV on average (19% of those formation energies) and up to 1.3. After two, a third round did so in 8 of 50 others, by 0.47 eV on average (23% of those formation energies) and up to 1.0. A state with fewer than two unpaired electrons had our DFT code's light search for lower electronic states, and its standard one lowered none of 180 such states. In 139 defects, VASP's r²SCAN levels on the same structures differed by 0.02 eV on average (0.8% of the first layer's HSE06 gap).", "notes": ["In HSE06's charge 0 the defect's rebonding has left Si133 short of a bond, about 4 Å away and 1.1 Å into the Si from interface 1, Si(111) under SiO₂. In charge 0 an unpaired electron is centred there. A carrier on such an atom counts as staying at the defect, but the place given and the model of the images don't follow it there. ", "In HSE06's charge 0 one of the stack's own H atoms has left its bond (Si133–H145) to form H₂, which makes another defect. Its energy and levels include that reaction.", "The defect may have further levels in its own layer's wider gap, since a charge whose orbital lies in the bands of Si can't be kept on it here.", "In charge −1 it lies 0.3 Å into the amorphous SiO₂ from interface 1, Si(111) under SiO₂."], "conventions": "Edges, levels and orbitals count from each functional's own valence edge of Si, where that layer comes nearest to the defect. A formation energy has the Fermi level there, and exchanges atoms with H₂ molecules. Atoms keep their numbers in the clean stack. The near atoms' places count from the defect's centre, with z across the layers. Each is at its periodic image nearest that, so a bond may cross the cell's edge. An IAO charge is an atom's charge in our DFT code's intrinsic atomic orbitals. A distortion includes any shift of whole layers against each other, which so small a cell can exaggerate.", "band_edges_eV": {"HSE06": {"Si": {"valence": 0.0, "conduction": 1.13}, "amorphous SiO₂": {"valence": -3.52, "conduction": 3.95}}, "HISS": {"Si": {"valence": 0.0, "conduction": 1.41}, "amorphous SiO₂": {"valence": -4.02, "conduction": 4.52}}, "TASK": {"Si": {"valence": 0.0, "conduction": 1.0}, "amorphous SiO₂": {"valence": -3.29, "conduction": 5.21}}, "r²SCAN": {"Si": {"valence": 0.0, "conduction": 0.76}, "amorphous SiO₂": {"valence": -2.95, "conduction": 3.41}}, "G₀W₀ from HSE06, in the bulk crystal, on HSE06's scale, with no like correction to the defect's levels": {"known_error": "G₀W₀'s edges aren't shown to be better than the hybrids'. It has no vertex terms or vibrations, its gap of Si is 1.41 eV, or 26% over the 1.12 measured at room temperature, and a start from r²SCAN made seven crystals' gaps 6 to 15% narrower.", "Si": {"valence": -0.55, "conduction": 0.86}}}, "lowest held charges as the Fermi level rises through the gap of Si": {"HSE06": ["+1", "0", "−1"], "HISS": ["+1", "0", "−1"], "TASK": ["0"], "r²SCAN": ["+1", "0", "−1"]}, "charge_transition_levels": [{"charges": "+1/0", "eV": {"HSE06": 0.58, "HISS": 0.78, "TASK": -0.43, "r²SCAN": 0.11}, "against Si": {"in the gap": ["HSE06", "HISS", "r²SCAN"], "under the valence edge": ["TASK"]}, "in_HSE06": {"both_charges_can_be_the_lowest": true, "mass_weighted_distortion_angstrom_root_u": 4.0, "note": "The two charges differ in their bonds, so the distortion and any relaxation energy include that rebonding, which may have a barrier.", "from the edges of Si, eV": {"over_valence": 0.58, "under_conduction": 0.55}, "from the edges of amorphous SiO₂, eV": {"over_valence": 4.1, "under_conduction": 3.37}, "at the fixed atoms of charge 0": {"vertical_level_eV": -0.08, "relaxation_energy_eV": 0.66}, "eV in a cell of twice the area": 0.57}}, {"charges": "0/−1", "eV": {"HSE06": 0.97, "HISS": 1.21, "TASK": 1.24, "r²SCAN": 0.75}, "against Si": {"in the gap": ["HSE06", "HISS", "r²SCAN"], "over the conduction edge": ["TASK"]}, "in_HSE06": {"both_charges_can_be_the_lowest": true, "mass_weighted_distortion_angstrom_root_u": 5.0, "note": "The two charges differ in their bonds, so the distortion and any relaxation energy include that rebonding, which may have a barrier.", "from the edges of Si, eV": {"over_valence": 0.97, "under_conduction": 0.16}, "from the edges of amorphous SiO₂, eV": {"over_valence": 4.49, "under_conduction": 2.98}, "at the fixed atoms of charge −1": {"vertical_level_eV": 0.34, "relaxation_energy_eV": 0.63}, "eV in a cell of twice the area": 0.96}}], "U = E(q+1) + E(q−1) − 2E(q), in eV, by q": {"0": {"HSE06": 0.39, "HISS": 0.43, "TASK": 1.67, "r²SCAN": 0.64}}, "charge_states": [{"charge": "+1", "formation_energy_eV": {"HSE06": 0.58, "HISS": 0.42, "r²SCAN": 0.91}, "in_HSE06": {"net_spin_moment_mu_B": 0, "atoms": [{"atom": "H274", "bonds_angstrom": {"O264": 0.972}, "iao_charge": 0.43}], "new_bonds_angstrom": {"O264–H274": 0.97}, "largest_move_of_a_host_atom_angstrom": {"within 5 Å": 0.19, "beyond": 0.11}, "included_correction_for_periodic_images_eV": 0.11, "near_atoms_angstrom": {"H274": [1.02, -1.44, -0.68], "O264": [0.48, -2.05, -1.19], "H145": [-1.1, 1.65, -1.63], "O247": [3.01, -0.35, -0.06], "O201": [-0.1, 2.73, 1.38], "O255": [1.48, -1.36, 2.48], "O225": [2.33, 1.82, 1.25], "O223": [-1.71, -2.74, 0.42], "Si156": [-0.34, -3.28, -0.2], "O214": [0.72, 0.99, 3.14], "Si159": [1.16, 2.23, 2.24], "O229": [-2.34, 2.44, 0.13], "Si175": [3.15, 1.27, 0.01], "O192": [2.57, 1.85, -1.36], "Si142": [0.75, -1.78, -3.06], "Si166": [-1.7, 2.81, 1.55], "O257": [0.7, -3.45, 1.02]}}, "change of HSE06's formation energy in a cell of twice the area, eV": 0.0, "higher_forms_without_the_electronic_search": {"HSE06": [{"eV_higher": 0.37, "net_spin_moment_mu_B": 0, "new_bonds_angstrom": {"H145–H274": 0.75}, "broken_bonds_angstrom": {"Si133–H145": 3.26}}], "r²SCAN": [{"eV_higher": 0.16, "net_spin_moment_mu_B": 0, "new_bonds_angstrom": {"H145–H274": 0.74}, "broken_bonds_angstrom": {"Si133–H145": 3.32}}, {"eV_higher": 0.27, "net_spin_moment_mu_B": 0, "new_bonds_angstrom": {"O247–H274": 1.02}}, {"eV_higher": 0.36, "net_spin_moment_mu_B": 0, "new_bonds_angstrom": {"O247–H274": 0.98}}, {"eV_higher": 0.49, "net_spin_moment_mu_B": 0, "new_bonds_angstrom": {"Si142–H274": 1.49}, "broken_bonds_angstrom": {"Si128–Si142": 3.52}}, {"eV_higher": 1.07, "net_spin_moment_mu_B": 0, "new_bonds_angstrom": {"Si132–O264": 1.68, "Si156–H274": 1.47}, "broken_bonds_angstrom": {"Si132–Si142": 2.96, "Si156–O264": 3.62}}]}}, {"charge": "0", "formation_energy_eV": {"HSE06": 1.15, "HISS": 1.2, "r²SCAN": 1.03}, "in_HSE06": {"net_spin_moment_mu_B": 1, "atoms": [{"atom": "H274", "bonds_angstrom": {"H145": 0.745}, "iao_charge": 0.0}, {"atom": "Si133", "bonds_angstrom": {"Si121": 2.325, "Si132": 2.326, "Si122": 2.328}, "bond_angles_degrees": [110.0, 110.4, 115.4], "iao_charge": 0.0, "iao_charge_in_the_clean_stack": 0.1}, {"atom": "H145", "bonds_angstrom": {"H274": 0.745}, "iao_charge": 0.0, "iao_charge_in_the_clean_stack": -0.04}], "new_bonds_angstrom": {"H145–H274": 0.74}, "broken_bonds_angstrom": {"Si133–H145": 3.2}, "largest_move_of_a_host_atom_angstrom": {"within 5 Å": 1.91, "beyond": 0.07}, "hirshfeld_spins": {"Si133": 0.56}, "hyperfine_couplings_MHz": [{"atom": "Si133", "isotope": "Si-29", "isotropic": -290.7, "principal_values": [-431.6, -220.5, -220.1]}, {"atom": "Si120", "isotope": "Si-29", "isotropic": -36.9, "principal_values": [-45.7, -33.3, -31.8]}, {"atom": "Si110", "isotope": "Si-29", "isotropic": -36.3, "principal_values": [-45.4, -32.4, -31.1]}, {"atom": "H274", "isotope": "H-1", "isotropic": 13.1, "principal_values": [11.4, 11.7, 16.1]}], "included_correction_for_periodic_images_eV": 0.0, "near_atoms_angstrom": {"H274": [0.0, 0.0, 0.0], "H145": [-0.36, 0.61, -0.23], "O264": [0.43, -2.17, -1.27], "O201": [-0.05, 2.79, 1.41], "O247": [3.15, -0.28, -0.01], "O255": [1.48, -1.38, 2.46], "O223": [-1.69, -2.8, 0.35], "O225": [2.4, 1.89, 1.26], "Si156": [-0.29, -3.28, -0.3], "O229": [-2.23, 2.47, 0.05], "O214": [0.76, 0.98, 3.11], "Si159": [1.21, 2.25, 2.25], "Si175": [3.21, 1.33, 0.02], "Si142": [0.71, -1.83, -2.88], "O192": [2.61, 1.88, -1.35], "Si166": [-1.65, 2.84, 1.51], "O257": [0.7, -3.51, 0.98], "Si133": [-1.08, 1.63, -3.18], "Si132": [-1.12, -0.62, -3.74], "Si122": [0.86, 2.78, -3.76], "Si121": [-2.94, 2.72, -4.05]}}, "change of HSE06's formation energy in a cell of twice the area, eV": 0.0, "higher_forms_without_the_electronic_search": {"r²SCAN": [{"eV_higher": 0.3, "net_spin_moment_mu_B": 1, "new_bonds_angstrom": {"Si142–H274": 1.49}, "broken_bonds_angstrom": {"Si128–Si142": 3.25}}, {"eV_higher": 0.6, "net_spin_moment_mu_B": 1, "new_bonds_angstrom": {"O264–H274": 0.96}, "broken_bonds_angstrom": {"Si142–O264": 2.67}}, {"eV_higher": 1.08, "net_spin_moment_mu_B": 1, "new_bonds_angstrom": {"Si132–O264": 1.65, "Si156–H274": 1.46}, "broken_bonds_angstrom": {"Si132–Si142": 3.07, "Si156–O264": 3.57}}, {"eV_higher": 1.22, "net_spin_moment_mu_B": 1}]}}, {"charge": "−1", "formation_energy_eV": {"HSE06": 2.12, "HISS": 2.41, "r²SCAN": 1.78}, "in_HSE06": {"net_spin_moment_mu_B": 0, "atoms": [{"atom": "H274", "bonds_angstrom": {"Si142": 1.525}, "iao_charge": -0.18}], "new_bonds_angstrom": {"Si142–H274": 1.53}, "largest_move_of_a_host_atom_angstrom": {"within 5 Å": 0.54, "beyond": 0.12}, "localised_orbitals": [{"eV": 0.48, "spin": "both", "filling": 1.0, "share_on_the_near_atoms": 0.52, "largest_shares": {"Si128": 0.19, "Si142": 0.08, "Si130": 0.07, "H274": 0.05}}], "included_correction_for_periodic_images_eV": 0.06, "near_atoms_angstrom": {"H274": [0.73, -0.12, -1.71], "O264": [0.39, -2.31, -1.16], "H145": [-1.16, 1.7, -1.69], "Si142": [0.71, -1.4, -2.54], "O201": [-0.08, 2.78, 1.41], "O247": [3.11, -0.27, 0.05], "O255": [1.43, -1.44, 2.48], "O214": [0.77, 0.95, 3.05], "O225": [2.37, 1.96, 1.2], "Si159": [1.19, 2.24, 2.22], "O229": [-2.29, 2.48, 0.1], "O223": [-1.73, -2.91, 0.45], "Si156": [-0.34, -3.39, -0.23], "Si175": [3.2, 1.33, -0.01], "O192": [2.66, 1.88, -1.4], "Si166": [-1.68, 2.84, 1.54], "O257": [0.67, -3.62, 1.06]}}, "change of HSE06's formation energy in a cell of twice the area, eV": 0.0, "higher_forms_without_the_electronic_search": {"HSE06": [{"eV_higher": 0.03, "net_spin_moment_mu_B": 0, "new_bonds_angstrom": {"H145–H274": 0.75}, "broken_bonds_angstrom": {"Si133–H145": 3.21}}], "r²SCAN": [{"eV_higher": 0.56, "net_spin_moment_mu_B": 0, "new_bonds_angstrom": {"O264–H274": 1.0}, "broken_bonds_angstrom": {"Si142–O264": 3.0}}, {"eV_higher": 0.61, "net_spin_moment_mu_B": 0, "new_bonds_angstrom": {"Si156–H274": 1.49}}, {"eV_higher": 0.7, "net_spin_moment_mu_B": 0, "new_bonds_angstrom": {"O264–H274": 1.0}, "broken_bonds_angstrom": {"Si142–O264": 2.99}}, {"eV_higher": 1.08, "net_spin_moment_mu_B": 0, "new_bonds_angstrom": {"Si184–H274": 1.5}}, {"eV_higher": 1.13, "net_spin_moment_mu_B": 0, "new_bonds_angstrom": {"Si175–H274": 1.53}}, {"eV_higher": 1.22, "net_spin_moment_mu_B": 0, "new_bonds_angstrom": {"Si132–O264": 1.63, "Si156–H274": 1.46}, "broken_bonds_angstrom": {"Si132–Si142": 3.15, "Si156–O264": 3.48}}, {"eV_higher": 1.33, "net_spin_moment_mu_B": 0, "new_bonds_angstrom": {"Si159–H274": 1.54}}]}}], "agreement_of_the_functionals": {"formation_energies_of_one_sign": "3 of 3"}, "run_times": ["r²SCAN relaxation in our DFT code, 31 runs (273 to 274 atoms): 68 to 904 s each on 16 vCPUs (AMD EPYC, Intel Xeon).", "search of the defect's forms with the learned potential PET-MAD, 2 runs (274 atoms): 692 to 949 s each on 16 vCPUs (AMD EPYC).", "r²SCAN single point with a search for lower states in our DFT code, 5 runs (273 to 274 atoms): 159 to 388 s each on 16 vCPUs (AMD EPYC, Intel Xeon).", "r²SCAN rough single points on the proposed forms in our DFT code, 5 runs (274 atoms): 92 to 280 s each on 16 vCPUs (AMD EPYC, Intel Xeon).", "relaxations with a learned potential, and not DFT, 6 runs (274 atoms): 7 to 14 s each on one shared H100.", "HSE06 relaxation in our DFT code, 6 runs (273 to 274 atoms): 340 to 1,260 s each on 16 vCPUs (AMD EPYC, Intel Xeon).", "HSE06 single point with a search for lower states in our DFT code (273 atoms): 35 s on one H200.", "HSE06 single point with a search for lower states in our DFT code, 5 runs (274 atoms): 595 to 1,241 s each on 32 vCPUs (AMD EPYC, AMD EPYC 9755, Intel Xeon).", "HISS single point with a search for lower states in our DFT code, 3 runs (274 atoms): 621 to 2,078 s each on 32 vCPUs (AMD EPYC, Intel Xeon).", "HISS single point with a search for lower states in our DFT code (273 atoms): 85 s on one H200.", "TASK single point with a search for lower states in our DFT code, 4 runs (273 to 274 atoms): 125 to 348 s each on 16 vCPUs (AMD EPYC, Intel Xeon).", "HSE06 relaxation in our DFT code (546 atoms): 43 s on one H200.", "HSE06 relaxation in our DFT code, 3 runs (547 atoms): 40 to 85 s each on one H100."]}